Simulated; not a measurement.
{"formula": "Ba5Ho8Mn4O21", "space_group": "I4/m", "property": "magnetic ordering temperature, exchange couplings and magnons", "method": {"name": "r²SCAN+U (U = 1.7 eV on Mn) fit to collinear orders' energies, with a classical Monte Carlo", "program": "Our DFT code and UppASD 6.0.2", "known_error": "On oxides and fluorides with a U it was mostly too low, and came within a quarter of the measured ordering temperature for 7 of 9 in our first test but only 1 of 11 in a second, where it gave 0.1 to 2 times the measured one, and it was far too high for a ferromagnetic iodide."}, "notes": ["These values belong to the calculated collinear order, which may well not be the real one, and another order would have others.", "The couplings are from the energies of collinear orders, with the relaxed crystal held. 19 runs were made, in cells of up to 76 atoms. The k-meshes have 8 to 24 points.", "The model leaves out anisotropy, which can hold a collinear order against a small gain.", "The Curie–Weiss temperature is much rougher than an ordering temperature, and can have the wrong sign where couplings compete.", "A coupling's neighbours are the number of such pairs that an atom of its first site has, on average.", "With the same couplings, quantum spins S would have mean-field and Curie–Weiss temperatures (S + 1)/S times as large as these classical ones.", "With a U the couplings and magnons may still be too strong. Classical spins order too low, which can hide that in the temperature.", "The remaining notes are on the crystal's structure and ground state.", "Ho is calculated as trivalent, with its 4f electrons held in the core, so their moment and levels are left out. Its PAW file is pslibrary's, regenerated with an added f projector that was set by agreement with VASP.", "In our tests on oxides of divalent Mn or Ni, the gap in r²SCAN with a U was mostly too narrow, by up to 1.8 eV.", "r²SCAN+U can choose the wrong magnetic order, or give one to a crystal that really has none."], "caution": "Some of these results are doubtful; see the notes after them.", "values": {"neel_temperature_without_4f_moments_K": null, "mean_field_temperature_without_4f_moments_K": null, "curie_weiss_temperature_without_4f_moments_K": -24, "model_keeps_the_order": false, "magnon_bandwidth_meV": null, "mean_spins_with_what_they_induce_μB": {"Mn": 5.0}, "chief_couplings": [{"pair": "Mn–Mn", "distance_Å": 4.91, "neighbours": 2, "spins": "opposed", "J_meV": -1.73}, {"pair": "Mn–Mn", "distance_Å": 5.73, "neighbours": 2, "spins": "opposed", "J_meV": -0.28}, {"pair": "Mn–Mn", "distance_Å": 5.73, "neighbours": 4, "spins": "half opposed", "J_meV": -0.22}, {"pair": "Mn–Mn", "distance_Å": 6.47, "neighbours": 2, "spins": "half opposed", "J_meV": -0.35}, {"pair": "Mn–Mn", "distance_Å": 6.95, "neighbours": 1, "spins": "parallel", "J_meV": -0.44}, {"pair": "Mn–Mn", "distance_Å": 7.03, "neighbours": 1, "spins": "half opposed", "J_meV": -0.12}, {"pair": "Mn–Mn", "distance_Å": 7.54, "neighbours": 4, "spins": "parallel", "J_meV": 0.04}, {"pair": "Mn–Mn", "distance_Å": 8.5, "neighbours": 2, "spins": "half opposed", "J_meV": -0.03}, {"pair": "Mn–Mn", "distance_Å": 9.0, "neighbours": 2, "spins": "opposed", "J_meV": -0.02}]}, "structure": {"cell": {"a": 13.805, "c": 5.724}, "sites": [["Ba", "2a", 0, 0, 0], ["Ba", "8h", 0.1396, 0.4649, 0], ["Ho", "8h", 0.1699, 0.7521, 0], ["Ho", "8h", 0.3583, 0.5887, 0], ["Mn", "8h", 0.04, 0.2485, 0], ["O", "2b", 0, 0, 0.5], ["O", "8h", 0.0395, 0.6278, 0], ["O", "16i", 0.0489, 0.8227, 0.252], ["O", "16i", 0.1493, 0.2568, 0.2513]], "relaxed_in": "r²SCAN+U (U = 1.7 eV on Mn)", "starting_structure": "a measured one from the Crystallography Open Database"}, "ground_state": {"method": "r²SCAN+U", "program": "our DFT code", "energy_above_hull_meV_per_atom": 0, "magnetic_order_without_4f_moments": "antiferromagnetic"}, "notes_on_the_results": {"notes": ["They are fitted to E = −Σ J e·e over pairs of unit vectors, so a positive J favours parallel spins. There are 10 couplings, out to 9.1 Å, which take in those of longer bonds. Of the couplings, 1 is too small to tell from none, and taken as none. The fit misses the energies by 0.01 meV per spin, where those energies span 5.0 meV per spin. The 4f spins of Ho are left out, since those electrons are held in the core. So these results are for the other spins alone. In the real crystal the 4f spins couple to those, which can change the order, its temperature and its magnons, most where the other spins' own couplings are weak.", "All of one atom's couplings add up to: Mn +3.79 meV. In such a sum each counts as positive where it favours this order. In the model, parallel spins lie 4.9 meV per spin above this order, with the structure held.", "Cooled in UppASD, the model ends in another collinear order, 0.06 meV per spin below this order. That gain is 3.0% of the cooled state's energy. In that state the Mn–Mn pairs at 5.73 Å that are opposed in this order have a mean cosine of −0.50, and the Mn–Mn pairs at 5.73 Å that are parallel in this order have a mean cosine of 0.00.", "In a classical Monte Carlo (UppASD) the cooled state orders at 5.0 K, against 15 K in mean field. Since that state isn't the collinear order that was calculated, neither of its temperatures is given as a value.", "The remaining notes are on the crystal's structure and ground state.", "In rougher runs, whose k-points may differ, another magnetic order lies only 2.2 meV per Mn above the one that is given, and has a gap in r²SCAN+U that is about 0.3 eV narrower."]}, "run_times": {"this_property": ["Our DFT code, r²SCAN+U single point, 19 runs (spin-polarised): from 18 s (38 atoms, 24 k-points) to 74 s (76 atoms, 12 k-points) on 16 vCPUs (AMD EPYC), summing to 13 min.", "UppASD, classical Heisenberg Monte Carlo temperature scan with the model's ground state (8 spins and 80 couplings per cell, supercells of some thousands of spins): 25 s on 16 vCPUs (AMD EPYC).", "Together these used 3.7 vCPU-hours."]}}